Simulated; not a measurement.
{"formula": "CeAl2Ge2", "space_group": "P-3m1", "property": "a calculation that gave no result", "of": {"calculation": "the vibrations' shifts with pressure"}, "method": {"name": "the vibrations' shifts with pressure, for the crystal as relaxed in r²SCAN", "program": "dft"}, "notes": ["The remaining notes are on the crystal's structure and ground state.", "r²SCAN leaves the 4f electron of trivalent Ce at the Fermi level, which can make an insulator a metal. A partly filled 4f shell has several states in r²SCAN, and a calculation can end in one that is up to 0.1 eV per atom above the lowest.", "r²SCAN can give a metal moments that are too large, or that the real one lacks, and can choose the wrong order."], "caution": "The crystal's structure or ground state is in some doubt; see the notes after the results.", "structure": {"cell": {"a": 4.268, "c": 6.977}, "sites": [["Ce", "1a", 0, 0, 0], ["Al", "2d", "1/3", "2/3", 0.3632], ["Ge", "2d", "1/3", "2/3", 0.7312]], "relaxed_in": "r²SCAN", "starting_structure": "a calculated one from the Materials Project"}, "ground_state": {"method": "r²SCAN", "program": "dft", "energy_above_hull_meV_per_atom": 0, "magnetic_order": "antiferromagnetic", "kind_of_order_is_decided_in_this_method": false}, "notes_on_the_results": {"notes": ["The force constants of the relaxed, squeezed and stretched cells couldn't all be had. The electrons, or their response, did not reach self-consistency.", "The remaining notes are on the crystal's structure and ground state.", "The magnetic order is undecided, since the states that were compared may fill their orbitals differently.", "In its magnetic order, a distortion strains the crystal by up to 0.4%, which is averaged out in the structure that is given."]}, "run_times": {"this_calculation": ["r²SCAN relaxation in a fixed cell, 7 runs (10 atoms, 400 k-points, spin-polarised): from 83 s (1 step) to 2.7 min (3 steps) on 16 vCPUs (AMD EPYC), summing to 16 min.", "r²SCAN finite-difference Γ-point phonons with their ground state, with its SCF unconverged, 2 runs (10 atoms, 400 k-points, spin-polarised): 3.2 to 43 min each on 16 vCPUs (Intel Xeon).", "Together these used 17 vCPU-hours."]}}